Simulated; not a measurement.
{"formula": "Ba8Sn4S15", "space_group": "Pca2_1", "property": "a calculation that gave no result", "of": "the gap in HSE06 with spin–orbit coupling, also where it is narrow", "method": {"name": "HSE06 with spin–orbit coupling, starting from the crystal as relaxed in r²SCAN+rVV10", "program": "dft", "in_general": "HSE06 is made self-consistent with spin–orbit coupling, on the ground state's structure, without temperature or zero-point motion. On 19 semiconductors relaxed in r²SCAN, five with Pb or Bi, it missed measured gaps by 0.16 eV on average. Those of the diamond and zinc-blende types were 0.1 to 0.4 eV too narrow, and inverted ones too narrow or closed. In halide perovskites, tested apart, gaps were at least 0.5 eV too narrow. The DFT code gives the levels, and our own scripts find the band edges among them, starting from where r²SCAN has them with the coupling and HSE06 without it."}, "notes": ["Its times may leave out other runs that it had begun."], "structure": {"cell": {"a": 28.713, "b": 8.502, "c": 25.44}, "sites": [["Ba", "4a", 0.0124, 0.1562, 0], ["Ba", "4a", 0.0189, 0.5535, 0.1419], ["Ba", "4a", 0.0206, 0.0613, 0.3118], ["Ba", "4a", 0.0238, 0.3532, 0.4622], ["Ba", "4a", 0.1065, 0.743, 0.3748], ["Ba", "4a", 0.1177, 0.7972, 0.7203], ["Ba", "4a", 0.1238, 0.4201, 0.9068], ["Ba", "4a", 0.1283, 0.294, 0.7208], ["Ba", "4a", 0.1315, 0.9075, 0.1936], ["Ba", "4a", 0.1315, 0.945, 0.5398], ["Ba", "4a", 0.138, 0.3939, 0.2538], ["Ba", "4a", 0.1386, 0.7549, 0.0363], ["Ba", "4a", 0.2231, 0.5637, 0.4544], ["Ba", "4a", 0.2251, 0.0829, 0.9893], ["Ba", "4a", 0.2421, 0.446, 0.1233], ["Ba", "4a", 0.248, 0.9491, 0.3214], ["Sn", "4a", 0.0038, 0.0582, 0.1525], ["Sn", "4a", 0.0065, 0.5622, 0.305], ["Sn", "4a", 0.1182, 0.3267, 0.0716], ["Sn", "4a", 0.1217, 0.9104, 0.8892], ["Sn", "4a", 0.1262, 0.4288, 0.5617], ["Sn", "4a", 0.1434, 0.1659, 0.4021], ["Sn", "4a", 0.2369, 0.4341, 0.8092], ["Sn", "4a", 0.2433, 0.9205, 0.6369], ["S", "4a", 0.0191, 0.2694, 0.8748], ["S", "4a", 0.0419, 0.0666, 0.7185], ["S", "4a", 0.0438, 0.765, 0.6034], ["S", "4a", 0.0448, 0.5339, 0.7403], ["S", "4a", 0.0495, 0.8954, 0.0952], ["S", "4a", 0.0568, 0.7402, 0.8784], ["S", "4a", 0.0588, 0.4939, 0.0166], ["S", "4a", 0.0605, 0.2071, 0.2005], ["S", "4a", 0.0623, 0.3918, 0.3472], ["S", "4a", 0.0631, 0.2563, 0.5773], ["S", "4a", 0.0652, 0.0273, 0.4364], ["S", "4a", 0.0646, 0.7094, 0.2567], ["S", "4a", 0.1061, 0.6038, 0.4897], ["S", "4a", 0.1135, 0.0775, 0.9656], ["S", "4a", 0.134, 0.5499, 0.1395], ["S", "4a", 0.1374, 0.0475, 0.3088], ["S", "4a", 0.1432, 0.047, 0.8114], ["S", "4a", 0.1543, 0.5561, 0.6386], ["S", "4a", 0.1633, 0.5557, 0.7987], ["S", "4a", 0.1695, 0.0408, 0.6489], ["S", "4a", 0.1842, 0.4247, 0.0141], ["S", "4a", 0.1885, 0.7681, 0.9217], ["S", "4a", 0.1893, 0.9263, 0.4318], ["S", "4a", 0.1918, 0.2837, 0.5289], ["S", "4a", 0.1925, 0.091, 0.1125], ["S", "4a", 0.199, 0.6059, 0.3305], ["S", "4a", 0.2323, 0.2789, 0.8878], ["S", "4a", 0.2357, 0.7609, 0.2096], ["S", "4a", 0.2423, 0.773, 0.5555], ["S", "4a", 0.2451, 0.2661, 0.2372]], "relaxed_in": "r²SCAN+rVV10", "starting_structure": "a measured one from the Crystallography Open Database"}, "notes_on_the_results": {"notes": ["The run with spin–orbit coupling didn't finish."]}, "run_times": {"this_calculation": ["HSE06 single point (216 atoms, 2 k-points): 12 min on 32 vCPUs (Intel Xeon).", "r²SCAN+SOC single point with band energies, out of memory (216 atoms, 3 k-points, with a search for the band edges over many further k-points): 3 s on 32 vCPUs (Intel Xeon).", "Together these used 6.5 vCPU-hours."]}}